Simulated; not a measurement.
{"formula": "MgNbPd4", "space_group": "C2/m", "property": "orbital make-up of the electronic states", "method": {"name": "r²SCAN, with Löwdin's projections of the states", "program": "our DFT code", "known_error": "In our tests on 61 crystals, our DFT code and VASP agreed within 0.05 eV on a centre and 1 point on a share nine times in ten, but another choice of orbitals often changes a share by 10 to 60% of itself, and typically moves a centre by 0.1 eV, or by 0.3 for an early metal's d and 0.7 for a metal's p."}, "notes": ["Our DFT code projects the states on free atoms' orbitals, made orthogonal by Löwdin's method, and our own script averages over energy, so counts and shares are approximate.", "A shell's centre is the mean energy of the middle 80% of its filled states, over all its element's atoms, and its marks are the means around their 10% and 90% points. Its count includes its share of the bonds, so a formally empty shell has one too.", "Energies are from the Fermi level, and states are counted down to −12 eV, or −17 for Nb 4d. A shell may have gaps between its marks, so its centre is a mean and needn't be a level. Weight in a distant band can pull a mark far out, and the centre too.", "Densities of states are of both spins, and are converged to about 5%, except beside narrow peaks and in dips. Those at the Fermi level are averaged over about 0.1 eV, so beside a steep edge they take in its tail.", "The rest of the states lies in shells that aren't named, such as most elements' outer s, or in no orbital, as between the atoms. Most metals' empty p shells aren't projected on, so their neighbours' counts and shares take in part of that weight."], "values": {"filled_shells": {"Nb 4d": {"electrons_per_atom": 4.0, "centre_eV": -2.57, "lower_mark_eV": -4.9, "upper_mark_eV": -0.3}, "Pd 4d": {"electrons_per_atom": 9.4, "centre_eV": -3.02, "lower_mark_eV": -4.8, "upper_mark_eV": -1.2}}, "states_at_the_fermi_level_per_eV_per_atom": 0.49, "mean_states_per_eV_per_atom_in_ranges_from_the_fermi_level": {"−1.5 to 0 eV": 0.94, "−0.3 to 0 eV": 0.54, "0 to 0.3 eV": 0.47, "0 to 1.5 eV": 0.47}, "shares_at_the_fermi_level_percent": {"Nb 4d": 40, "Pd 4d": 37, "the rest": 23}, "states_at_the_fermi_level_per_eV_per_atom_of_its_element": {"Nb 4d": 1.19, "Pd 4d": 0.27}}, "structure": {"cell": {"a": 9.378, "b": 2.842, "c": 7.672, "beta": 114.26}, "sites": [["Mg", "2a", 0, 0, 0], ["Nb", "2c", 0, 0, 0.5], ["Pd", "4i", 0.3319, 0, 0.6667], ["Pd", "4i", 0.3373, 0, 0.1669]], "relaxed_in": "r²SCAN", "starting_structure": "a calculated one from the Alexandria database"}, "ground_state": {"method": "r²SCAN", "program": "our DFT code", "energy_above_hull_meV_per_atom": 79, "magnetic_order": "none"}, "notes_on_the_results": {"notes": ["Within 1.5 eV of the Fermi level the density of states, per eV and atom and averaged over about 0.1 eV, is highest (1.64) at −1.30 eV. Within 1.5 eV of the Fermi level it is lowest (0.39) at +1.20 eV."]}, "run_times": {"this_property": ["Our DFT code, r²SCAN single point with density of states (6 atoms, 13×13×13 k-mesh, 25×25×25 k-mesh for the density of states): 47 s on 16 vCPUs (AMD EPYC)."]}}